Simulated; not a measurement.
{"formula": "Cs3Rh2F9", "space_group": "P6_3/mmc", "property": "Bader charges", "method": {"name": "r²SCAN, with Bader's analysis of the density", "program": "our DFT code", "known_error": "In our tests on over 100 crystals, our DFT code's and VASP's mean charges of an element differed by 0.01 e in the median, and by about 0.3 e at most, in perchlorates, where our DFT code's match a calculation with all the electrons."}, "notes": ["A Bader charge is not an oxidation state: in a salt it's usually smaller, and in an alloy it also counts how the atoms share the space.", "Our own script averages the atoms' charges, and gives any maximum of the density on a bond between two like atoms of a non-metal or metalloid to those atoms.", "The remaining notes are on the crystal's structure and ground state.", "In our tests on compounds of Rh, Ir, Pd, Pt or Au with oxygen or a halogen, the gap in r²SCAN was typically 30 to 50% narrower than HSE06's, which may itself be too wide."], "values": {"mean_charges_e": {"Cs": 0.94, "Rh": 1.59, "F": -0.67}, "mean_basin_volumes_Å3": {"Cs": 35.1, "Rh": 11.9, "F": 15.6}}, "structure": {"cell": {"a": 6.289, "c": 16.169}, "sites": [["Cs", "2b", 0, 0, 0.25], ["Cs", "4f", "1/3", "2/3", 0.0719], ["Rh", "4f", "1/3", "2/3", 0.6646], ["F", "6h", 0.525, 0.05, 0.25], ["F", "12k", 0.1885, 0.377, 0.5954]], "relaxed_in": "r²SCAN", "starting_structure": "a calculated one from the Alexandria database"}, "ground_state": {"method": "r²SCAN", "program": "our DFT code", "energy_above_hull_meV_per_atom": 12, "magnetic_order": "none"}, "notes_on_the_results": {"notes": ["The basins leave out 3% of the cell, where the density is under 0.001 electrons per bohr³."]}, "run_times": {"this_property": ["Our DFT code, r²SCAN single point with Bader charges (28 atoms, 108 k-points): 31 s on 4 vCPUs (Intel Xeon)."]}}